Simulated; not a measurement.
{"formula": "HfZn11Al", "space_group": "C2/m", "property": "electric field gradients and quadrupole couplings", "method": {"name": "r²SCAN", "program": "dft", "known_error": "In our tests on 74 crystals, 83 quadrupole couplings of various elements lay typically 10% from the measured ones, and within 25% four times in five, though small ones can be far off."}, "notes": ["The gradients are for atoms at rest. Vzz is the tensor's principal value of largest size. A coupling is the size of eQVzz/h, for the isotope's tabulated quadrupole moment Q (Stone, IAEA, INDC(NDS)-0833, 2021). A site's number counts its element's sites in the structure's order.", "Spin–orbit coupling is left out, which can move the gradients at and beside Hf. In our tests it moved some heavy elements' by next to nothing, and Bi's in Bi₂Se₃ by over half.", "At Hf, Zn1, Zn2, Zn3 and Zn4, a coarser mesh of k-points may change the gradient by up to a quarter, or by 0.04 × 10²¹ V/m² where it is small."], "caution": "Some of these results are doubtful; see the notes after them.", "structure": {"cell": {"a": 5.173, "b": 12.143, "c": 6.57, "beta": 112.78}, "sites": [["Hf", "2a", 0, 0, 0], ["Zn", "2d", 0, 0.5, 0.5], ["Zn", "4e", 0.25, 0.25, 0], ["Zn", "8j", 0.1026, 0.3933, 0.2109], ["Zn", "8j", 0.1756, 0.1765, 0.3503], ["Al", "2c", 0, 0, 0.5]], "relaxed_in": "r²SCAN", "starting_structure": "a calculated one from the Alexandria database"}, "values": {"sites": {"Hf": {"Vzz_1e21_V_per_m2": -2.05, "asymmetry": 0.34, "isotope": "177Hf", "quadrupole_coupling_size_MHz": 167, "highest_NQR_line_MHz": 35.3}, "Zn1": {"Vzz_1e21_V_per_m2": -1.4, "asymmetry": 0.39, "isotope": "67Zn", "quadrupole_coupling_size_MHz": 4.13, "highest_NQR_line_MHz": 1.2}, "Zn2": {"Vzz_1e21_V_per_m2": -1.09, "asymmetry": 0.71, "isotope": "67Zn", "quadrupole_coupling_size_MHz": 3.21, "highest_NQR_line_MHz": 0.892}, "Zn3": {"Vzz_1e21_V_per_m2": 1.65, "asymmetry": 0.06, "isotope": "67Zn", "quadrupole_coupling_size_MHz": 4.88, "highest_NQR_line_MHz": 1.46}, "Zn4": {"Vzz_1e21_V_per_m2": 4.42, "asymmetry": 0.71, "isotope": "67Zn", "quadrupole_coupling_size_MHz": 13.0, "highest_NQR_line_MHz": 3.62}, "Al": {"Vzz_1e21_V_per_m2": -0.47, "asymmetry": 0.16, "Vzz_axis": "at 31° to its shortest bond (to Zn)", "isotope": "27Al", "quadrupole_coupling_size_MHz": 1.65, "highest_NQR_line_MHz": 0.494}}}, "ground_state": {"method": "r²SCAN", "program": "dft", "energy_above_hull_meV_per_atom": 29, "magnetic_order": "none"}, "notes_on_the_results": {"notes": ["At Al, a coarser mesh of k-points changes the gradient by 5%.", "By Löwdin's projections, Al's p orbital along the axis of Vzz holds 1.20 electrons, and the two across it 1.19 each on average. These counts move charge from anions to cations, so they compare only between sites with like neighbours, and to about 0.03 electron. In our tests an imbalance of under 0.2 electron followed the gradient poorly."]}, "run_times": {"this_property": ["r²SCAN single point with electric field gradients, 2 runs (13 atoms): 20 s (480 k-points) and 36 s (1,120 k-points) on 16 vCPUs (AMD EPYC).", "r²SCAN single point (13 atoms, 480 k-points): 20 s on 16 vCPUs (AMD EPYC).", "Together these used 20 vCPU-minutes."]}}